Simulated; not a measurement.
{"formula": "Sr4GeSe5", "space_group": "I4", "property": "large polarons", "method": {"name": "r²SCAN+rVV10, by Fröhlich's model and Feynman's solution of it, from the band masses, the Born charges and the vibrations at Γ, with the response to a field in r²SCAN", "program": "dft", "known_error": "In our tests on six simple semiconductors and halides, the electrons' coupling lay within 20% of the value that follows from measurements in five (listed by Devreese, arXiv:cond-mat/0004497) and was half of it in CuCl (whose measured phonon we took from memory), and holes, edges of d or f bands and compounds of Pb, Bi or Po weren't tested."}, "notes": ["Spin–orbit coupling is left out. Where an edge is made of the levels of Se, other than s levels, it can change that carrier's mass severalfold, and the other values change with the mass.", "Masses are in electron masses, at the polar phonons' energy from each band edge, and α is the Fröhlich coupling. The model leaves out short-range forces, which can trap a carrier whatever its α.", "Here k is in the reciprocal vectors of the cell that is given.", "The remaining notes are on the crystal's structure and ground state.", "The gap in r²SCAN+rVV10 is typically 20 to 30% too narrow, by our tests."], "caution": "Some of these results are doubtful; see the notes after them.", "values": {"electron_frohlich_coupling": null, "electron_polaron_binding_meV": null, "electron_polaron_mass_m_e": null, "hole_frohlich_coupling": null, "hole_polaron_binding_meV": null, "hole_polaron_mass_m_e": null, "mean_longitudinal_polar_phonon_meV": null}, "structure": {"cell": {"a": 9.719, "c": 6.2}, "sites": [["Sr", "8c", 0.0997, 0.3, 0], ["Ge", "2a", 0, 0, 0.4629], ["Se", "2a", 0, 0, 0.056], ["Se", "8c", 0.0968, 0.2913, 0.4988]], "relaxed_in": "r²SCAN+rVV10", "starting_structure": "a calculated one from the Alexandria database"}, "ground_state": {"method": "r²SCAN+rVV10", "program": "dft", "energy_above_hull_meV_per_atom": 57, "magnetic_order": "none"}, "notes_on_the_results": {"notes": ["A polar vibration is so soft that the coupling depends on small errors in the forces. The lowest polar one lies at 18 cm⁻¹, and its kinetic energy is 63% Ge and 32% Se. Adding (2.5 meV)² to the square of each vibration's energy changes the coupling by more than our limit of 8%.", "ε∞ is 5.78 and ε₀ is too large to be sure of, and 1/ε∞ − 1/ε₀, as a mean over directions, is 0.162. The longitudinal polar modes that screen most lie between 7 and 27 meV. One mean stands for them only roughly. Of all this, only ε∞ counts as a value.", "Electrons, at the zone-boundary point k = (1, 0, 0): the conductivity mass is 0.43, and α uses ⟨√m⟩² = 0.47. Summed over the polar modes, α is 3.52, and with a mean phonon of 15 meV the length √(ħ/2mω) is 23.6 Å. The polaron is bound by 54.4 meV, and its mass is 1.0. With the band's anisotropy, the coupling is taken to add to the polaron's mass as α = 3.90 would in a round band. By direction and band, the masses run from about 0.32 to 1.2 or more, so one mass stands for them only roughly. None of these numbers for the electrons counts as a value, since they rest on that soft vibration, and since in r²SCAN+rVV10 another valley at the zone-boundary point k = (0.5, 0.5, 0), or a flat stretch of the band, lies within 0.05 eV of their edge, and the model leaves that out.", "Holes, at a point near k = (0.31, 0.11, 0): the conductivity mass is 0.95, and α uses ⟨√m⟩² = 0.96. Summed over the polar modes, α is 5.04, and with a mean phonon of 15 meV the length √(ħ/2mω) is 16.3 Å. The polaron is bound by 80.9 meV, and its mass is 3.9. None of these numbers for the holes counts as a value, since they rest on that soft vibration, and since in r²SCAN+rVV10 another valley at the zone-boundary point k = (0.5, 0.5, 0.5), or a flat stretch of the band, lies within 0.05 eV of their edge, and the model leaves that out.", "The lowest vibration at Γ, at 18 cm⁻¹, is too near zero to tell whether the crystal would distort."]}, "run_times": {"this_property": ["r²SCAN+rVV10 finite-difference Γ-point phonons with their ground state (10 atoms, 48 k-points): 72 s on 16 vCPUs (Intel Xeon).", "r²SCAN DFPT permittivity and Born charges with their ground state (10 atoms, 48 k-points, further k-points of its own for the field's response): 38 s on 16 vCPUs (AMD EPYC).", "r²SCAN+rVV10 single point with band energies, 2 runs (10 atoms, 32 k-points): 15 s (bands at 49 k-points) and 42 s (bands at 197 k-points) on 16 vCPUs (Intel Xeon).", "r²SCAN+rVV10 single point with band energies, 6 runs (10 atoms, 32 k-points): from 11 s (bands at 1 k-point) to 21 s (bands at 15 k-points) on 4 vCPUs (Intel Xeon), summing to 98 s.", "Together these used 51 vCPU-minutes."]}}